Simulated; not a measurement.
{"series": "A molecule breaks one of a surface atom's bonds (the etchant: HF; the surface: α-quartz SiO₂(0001) with 9.7 F per nm²; the site: 1; the bond: to *O (a back bond); the atom's end groups: F₂; the atom's bonds to the solid: 2)", "what_changes": "the proton's relay", "about": "These values are gathered from the members' own records, and the series may have further members that aren't given here. A pair of members is compared in the methods that have both. The methods disagree on it if two put it in opposite orders, each by more than any stated margin, and it's otherwise too close to tell if one is within that margin. Signs are counted likewise. A percentage is null where the mean size is within the margin. Agreement between methods doesn't show that they're right.", "quantities": [{"quantity": "the barrier from the lowest earlier minimum on the surface to the saddle, in eV", "methods_and_checks": ["Plane-wave PAW DFT on slabs in VASP 6.6.1, with no zero-point terms. A learned potential proposed the structures, r²SCAN+rVV10 converged them, and any other method is a single point on those. Where 17 saddles from the same search were set against experiments, mostly for small molecules on silicon and metals, r²SCAN+rVV10's energy from the gas was off by 0.38 eV on average (70% of their mean size), and too low in 16. Against seven measured activation energies of eliminations from silanes, halodisilanes and germanes in the gas, r²SCAN+rVV10 with zero-point terms was off by 0.18 eV on average (8%), and missed our mark on the changes between like reactions (0.28 eV off, or about 100% of their mean size). On those molecules ωB97M-V (7%) and CCSD(T) (5%) met our marks. The highest step of one atom's removal didn't predict the measured activation energies of eight whole etches of Si and SiO₂, and missed our mark. Three of those, all by halogens or their atoms, had a stage for which no path to a stable product was found, and the other five were off by 0.8 eV on average (about 80%). These checks, and any counts of repeated searches, are from calculations in our DFT code, another code. The quickest 26 of 28 steps that were searched afresh in both codes had the same sort of outcome, though in one a search found only a part of the path. Their r²SCAN+rVV10 barriers and other energies differed by a mean 0.018 eV (under 2%), and by at most 0.05 eV but for two reaction energies (0.13 and 0.28 eV), whose searches probably found different products. The other 2 weren't compared. RPBE has no dispersion term, so can put a state that dispersion binds, as it does a large adsorbed molecule, far too high. The methods' agreement is therefore also counted without it. A value “on a cluster” is a hybrid's on the slab, corrected to the named method on a cluster that is cut from it, and so isn't independent of that hybrid's."], "members": [{"member": "HF", "note": "Its own record lists a doubt.", "r²SCAN+rVV10": 0.87, "CCSD(T) on a cluster": 1.26, "HSE06-D3(BJ)": 1.08, "rev-vdW-DF2": 0.89, "RPBE": 1.36, "ωB97M-V on a cluster": 1.14}, {"member": "H₂O", "note": "Its own record lists a doubt. Its saddle is very loose, or another motion's.", "r²SCAN+rVV10": 0.71, "CCSD(T) on a cluster": 0.94, "HSE06-D3(BJ)": 0.87, "rev-vdW-DF2": 0.77, "RPBE": 1.23, "ωB97M-V on a cluster": 0.88}, {"member": "NH₃", "note": "Its own record lists a doubt. Its path starts with one bond already parted, for which no saddle was located.", "r²SCAN+rVV10": 0.23, "CCSD(T) on a cluster": 0.26, "HSE06-D3(BJ)": 0.23, "rev-vdW-DF2": 0.22, "RPBE": 0.11, "ωB97M-V on a cluster": 0.28}, {"member": "none", "note": "Its own record lists a doubt.", "r²SCAN+rVV10": 1.15, "CCSD(T) on a cluster": 1.37, "HSE06-D3(BJ)": 1.23, "rev-vdW-DF2": 1.08, "RPBE": 1.26, "ωB97M-V on a cluster": 1.26}], "agreement": {"margin": 0.03, "all methods but CCSD(T) on a cluster and RPBE and ωB97M-V on a cluster": {"on_each_member's_sign": {"agree": 4, "disagree": 0}, "on_each_pair's_order": {"agree": 6, "disagree": 0}}, "all methods": {"on_each_member's_sign": {"agree": 4, "disagree": 0}, "on_each_pair's_order": {"agree": 4, "disagree": 1, "too_close_to_tell": 1}}, "HSE06-D3(BJ) against r²SCAN+rVV10": {"on_each_member's_sign": {"agree": 4, "disagree": 0}, "on_each_pair's_order": {"agree": 6, "disagree": 0}, "mean_difference": 0.113, "mean_absolute_difference_as_percent_of_the_mean_size": 15.2, "mean_absolute_difference_in_changes_between_members_as_percent_of_their_mean_size": 24.3}, "rev-vdW-DF2 against r²SCAN+rVV10": {"on_each_member's_sign": {"agree": 4, "disagree": 0}, "on_each_pair's_order": {"agree": 6, "disagree": 0}, "mean_difference": 0.0, "mean_absolute_difference_as_percent_of_the_mean_size": 5.4, "mean_absolute_difference_in_changes_between_members_as_percent_of_their_mean_size": 14.4}, "CCSD(T) on a cluster against r²SCAN+rVV10": {"on_each_member's_sign": {"agree": 4, "disagree": 0}, "on_each_pair's_order": {"agree": 6, "disagree": 0}, "mean_difference": 0.218, "mean_absolute_difference_as_percent_of_the_mean_size": 29.4, "mean_absolute_difference_in_changes_between_members_as_percent_of_their_mean_size": 37.3}, "RPBE against r²SCAN+rVV10": {"on_each_member's_sign": {"agree": 4, "disagree": 0}, "on_each_pair's_order": {"agree": 4, "disagree": 1, "too_close_to_tell": 1}, "mean_difference": 0.25, "mean_absolute_difference_as_percent_of_the_mean_size": 41.9, "mean_absolute_difference_in_changes_between_members_as_percent_of_their_mean_size": 78.8}, "ωB97M-V on a cluster against r²SCAN+rVV10": {"on_each_member's_sign": {"agree": 4, "disagree": 0}, "on_each_pair's_order": {"agree": 6, "disagree": 0}, "mean_difference": 0.15, "mean_absolute_difference_as_percent_of_the_mean_size": 20.3, "mean_absolute_difference_in_changes_between_members_as_percent_of_their_mean_size": 24.7}}}, {"quantity": "the largest rise on the whole way from the reactants to the products, any desorption included, in eV", "methods_and_checks": ["Plane-wave PAW DFT on slabs in VASP 6.6.1, with no zero-point terms. A learned potential proposed the structures, r²SCAN+rVV10 converged them, and any other method is a single point on those. Where 17 saddles from the same search were set against experiments, mostly for small molecules on silicon and metals, r²SCAN+rVV10's energy from the gas was off by 0.38 eV on average (70% of their mean size), and too low in 16. Against seven measured activation energies of eliminations from silanes, halodisilanes and germanes in the gas, r²SCAN+rVV10 with zero-point terms was off by 0.18 eV on average (8%), and missed our mark on the changes between like reactions (0.28 eV off, or about 100% of their mean size). On those molecules ωB97M-V (7%) and CCSD(T) (5%) met our marks. The highest step of one atom's removal didn't predict the measured activation energies of eight whole etches of Si and SiO₂, and missed our mark. Three of those, all by halogens or their atoms, had a stage for which no path to a stable product was found, and the other five were off by 0.8 eV on average (about 80%). These checks, and any counts of repeated searches, are from calculations in our DFT code, another code. The quickest 26 of 28 steps that were searched afresh in both codes had the same sort of outcome, though in one a search found only a part of the path. Their r²SCAN+rVV10 barriers and other energies differed by a mean 0.018 eV (under 2%), and by at most 0.05 eV but for two reaction energies (0.13 and 0.28 eV), whose searches probably found different products. The other 2 weren't compared. RPBE has no dispersion term, so can put a state that dispersion binds, as it does a large adsorbed molecule, far too high. The methods' agreement is therefore also counted without it. A value “on a cluster” is a hybrid's on the slab, corrected to the named method on a cluster that is cut from it, and so isn't independent of that hybrid's."], "members": [{"member": "HF", "note": "Its own record lists a doubt.", "r²SCAN+rVV10": 0.87, "CCSD(T) on a cluster": 1.26, "HSE06-D3(BJ)": 1.08, "rev-vdW-DF2": 0.89, "RPBE": 1.36, "ωB97M-V on a cluster": 1.14}, {"member": "H₂O", "note": "Its own record lists a doubt. It includes the relay's own desorption. In r²SCAN+rVV10 its surface after the step lies 0.38 eV above the lowest product found, so a better way to the gas may need up to that much less.", "r²SCAN+rVV10": 0.81, "CCSD(T) on a cluster": 0.94, "HSE06-D3(BJ)": 0.87, "rev-vdW-DF2": 0.8, "RPBE": 1.23, "ωB97M-V on a cluster": 0.88}, {"member": "NH₃", "note": "Its own record lists a doubt. Its path starts with one bond already parted, for which no saddle was located. It includes the relay's own desorption. In r²SCAN+rVV10 its surface after the step lies 0.32 eV above the lowest product found, so a better way to the gas may need up to that much less.", "r²SCAN+rVV10": 0.93, "CCSD(T) on a cluster": 0.68, "HSE06-D3(BJ)": 0.8, "rev-vdW-DF2": 0.86, "RPBE": 0.29, "ωB97M-V on a cluster": 0.77}, {"member": "none", "note": "Its own record lists a doubt.", "r²SCAN+rVV10": 1.15, "CCSD(T) on a cluster": 1.37, "HSE06-D3(BJ)": 1.23, "rev-vdW-DF2": 1.08, "RPBE": 1.26, "ωB97M-V on a cluster": 1.26}], "agreement": {"margin": 0.03, "all methods but CCSD(T) on a cluster and RPBE and ωB97M-V on a cluster": {"on_each_member's_sign": {"agree": 4, "disagree": 0}, "on_each_pair's_order": {"agree": 4, "disagree": 2}}, "all methods": {"on_each_member's_sign": {"agree": 4, "disagree": 0}, "on_each_pair's_order": {"agree": 2, "disagree": 3, "too_close_to_tell": 1}}, "HSE06-D3(BJ) against r²SCAN+rVV10": {"on_each_member's_sign": {"agree": 4, "disagree": 0}, "on_each_pair's_order": {"agree": 4, "disagree": 2}, "mean_difference": 0.055, "mean_absolute_difference_as_percent_of_the_mean_size": 12.8, "mean_absolute_difference_in_changes_between_members_as_percent_of_their_mean_size": 96.3}, "rev-vdW-DF2 against r²SCAN+rVV10": {"on_each_member's_sign": {"agree": 4, "disagree": 0}, "on_each_pair's_order": {"agree": 5, "disagree": 0, "too_close_to_tell": 1}, "mean_difference": -0.0325, "mean_absolute_difference_as_percent_of_the_mean_size": 4.5, "mean_absolute_difference_in_changes_between_members_as_percent_of_their_mean_size": 30.6}, "CCSD(T) on a cluster against r²SCAN+rVV10": {"on_each_member's_sign": {"agree": 4, "disagree": 0}, "on_each_pair's_order": {"agree": 4, "disagree": 2}, "mean_difference": 0.123, "mean_absolute_difference_as_percent_of_the_mean_size": 26.3, "mean_absolute_difference_in_changes_between_members_as_percent_of_their_mean_size": 186.1}, "RPBE against r²SCAN+rVV10": {"on_each_member's_sign": {"agree": 4, "disagree": 0}, "on_each_pair's_order": {"agree": 2, "disagree": 3, "too_close_to_tell": 1}, "mean_difference": 0.095, "mean_absolute_difference_as_percent_of_the_mean_size": 44.1, "mean_absolute_difference_in_changes_between_members_as_percent_of_their_mean_size": 342.6}, "ωB97M-V on a cluster against r²SCAN+rVV10": {"on_each_member's_sign": {"agree": 4, "disagree": 0}, "on_each_pair's_order": {"agree": 4, "disagree": 2}, "mean_difference": 0.0725, "mean_absolute_difference_as_percent_of_the_mean_size": 16.2, "mean_absolute_difference_in_changes_between_members_as_percent_of_their_mean_size": 123.1}}}, {"quantity": "the saddle's energy from the gas, in eV", "methods_and_checks": ["Plane-wave PAW DFT on slabs in VASP 6.6.1, with no zero-point terms. A learned potential proposed the structures, r²SCAN+rVV10 converged them, and any other method is a single point on those. Where 17 saddles from the same search were set against experiments, mostly for small molecules on silicon and metals, r²SCAN+rVV10's energy from the gas was off by 0.38 eV on average (70% of their mean size), and too low in 16. Against seven measured activation energies of eliminations from silanes, halodisilanes and germanes in the gas, r²SCAN+rVV10 with zero-point terms was off by 0.18 eV on average (8%), and missed our mark on the changes between like reactions (0.28 eV off, or about 100% of their mean size). On those molecules ωB97M-V (7%) and CCSD(T) (5%) met our marks. The highest step of one atom's removal didn't predict the measured activation energies of eight whole etches of Si and SiO₂, and missed our mark. Three of those, all by halogens or their atoms, had a stage for which no path to a stable product was found, and the other five were off by 0.8 eV on average (about 80%). These checks, and any counts of repeated searches, are from calculations in our DFT code, another code. The quickest 26 of 28 steps that were searched afresh in both codes had the same sort of outcome, though in one a search found only a part of the path. Their r²SCAN+rVV10 barriers and other energies differed by a mean 0.018 eV (under 2%), and by at most 0.05 eV but for two reaction energies (0.13 and 0.28 eV), whose searches probably found different products. The other 2 weren't compared. RPBE has no dispersion term, so can put a state that dispersion binds, as it does a large adsorbed molecule, far too high. The methods' agreement is therefore also counted without it. A value “on a cluster” is a hybrid's on the slab, corrected to the named method on a cluster that is cut from it, and so isn't independent of that hybrid's."], "members": [{"member": "HF", "note": "Its own record lists a doubt.", "r²SCAN+rVV10": 0.24, "CCSD(T) on a cluster": 0.79, "HSE06-D3(BJ)": 0.58, "rev-vdW-DF2": 0.38, "RPBE": 1.25, "ωB97M-V on a cluster": 0.62}, {"member": "H₂O", "note": "Its own record lists a doubt. Its saddle is very loose, or another motion's.", "r²SCAN+rVV10": -0.16, "CCSD(T) on a cluster": 0.29, "HSE06-D3(BJ)": 0.16, "rev-vdW-DF2": 0.04, "RPBE": 0.99, "ωB97M-V on a cluster": 0.15}, {"member": "NH₃", "note": "Its own record lists a doubt. Its path starts with one bond already parted, for which no saddle was located.", "r²SCAN+rVV10": -0.81, "CCSD(T) on a cluster": -0.39, "HSE06-D3(BJ)": -0.53, "rev-vdW-DF2": -0.63, "RPBE": 0.25, "ωB97M-V on a cluster": -0.51}, {"member": "none", "note": "Its own record lists a doubt.", "r²SCAN+rVV10": 0.83, "CCSD(T) on a cluster": 1.13, "HSE06-D3(BJ)": 1.0, "rev-vdW-DF2": 0.85, "RPBE": 1.26, "ωB97M-V on a cluster": 1.01}], "agreement": {"margin": 0.03, "all methods but CCSD(T) on a cluster and RPBE and ωB97M-V on a cluster": {"on_each_member's_sign": {"agree": 3, "disagree": 1}, "on_each_pair's_order": {"agree": 6, "disagree": 0}}, "all methods": {"on_each_member's_sign": {"agree": 2, "disagree": 2}, "on_each_pair's_order": {"agree": 5, "disagree": 0, "too_close_to_tell": 1}}, "HSE06-D3(BJ) against r²SCAN+rVV10": {"on_each_member's_sign": {"agree": 3, "disagree": 1}, "on_each_pair's_order": {"agree": 6, "disagree": 0}, "mean_difference": 0.278, "mean_absolute_difference_as_percent_of_the_mean_size": 54.4, "mean_absolute_difference_in_changes_between_members_as_percent_of_their_mean_size": 10.3}, "rev-vdW-DF2 against r²SCAN+rVV10": {"on_each_member's_sign": {"agree": 3, "disagree": 1}, "on_each_pair's_order": {"agree": 6, "disagree": 0}, "mean_difference": 0.135, "mean_absolute_difference_as_percent_of_the_mean_size": 26.5, "mean_absolute_difference_in_changes_between_members_as_percent_of_their_mean_size": 10.9}, "CCSD(T) on a cluster against r²SCAN+rVV10": {"on_each_member's_sign": {"agree": 3, "disagree": 1}, "on_each_pair's_order": {"agree": 6, "disagree": 0}, "mean_difference": 0.43, "mean_absolute_difference_as_percent_of_the_mean_size": 84.3, "mean_absolute_difference_in_changes_between_members_as_percent_of_their_mean_size": 14.7}, "RPBE against r²SCAN+rVV10": {"on_each_member's_sign": {"agree": 2, "disagree": 2}, "on_each_pair's_order": {"agree": 5, "disagree": 0, "too_close_to_tell": 1}, "mean_difference": 0.912, "mean_absolute_difference_as_percent_of_the_mean_size": 178.9, "mean_absolute_difference_in_changes_between_members_as_percent_of_their_mean_size": 41.5}, "ωB97M-V on a cluster against r²SCAN+rVV10": {"on_each_member's_sign": {"agree": 3, "disagree": 1}, "on_each_pair's_order": {"agree": 6, "disagree": 0}, "mean_difference": 0.293, "mean_absolute_difference_as_percent_of_the_mean_size": 57.4, "mean_absolute_difference_in_changes_between_members_as_percent_of_their_mean_size": 11.5}}}, {"quantity": "the adsorption energy, in eV", "methods_and_checks": ["Plane-wave PAW DFT on slabs in VASP 6.6.1, with no zero-point terms. A learned potential proposed the structures, r²SCAN+rVV10 converged them, and any other method is a single point on those. Where 17 saddles from the same search were set against experiments, mostly for small molecules on silicon and metals, r²SCAN+rVV10's energy from the gas was off by 0.38 eV on average (70% of their mean size), and too low in 16. Against seven measured activation energies of eliminations from silanes, halodisilanes and germanes in the gas, r²SCAN+rVV10 with zero-point terms was off by 0.18 eV on average (8%), and missed our mark on the changes between like reactions (0.28 eV off, or about 100% of their mean size). On those molecules ωB97M-V (7%) and CCSD(T) (5%) met our marks. The highest step of one atom's removal didn't predict the measured activation energies of eight whole etches of Si and SiO₂, and missed our mark. Three of those, all by halogens or their atoms, had a stage for which no path to a stable product was found, and the other five were off by 0.8 eV on average (about 80%). These checks, and any counts of repeated searches, are from calculations in our DFT code, another code. The quickest 26 of 28 steps that were searched afresh in both codes had the same sort of outcome, though in one a search found only a part of the path. Their r²SCAN+rVV10 barriers and other energies differed by a mean 0.018 eV (under 2%), and by at most 0.05 eV but for two reaction energies (0.13 and 0.28 eV), whose searches probably found different products. The other 2 weren't compared. RPBE has no dispersion term, so can put a state that dispersion binds, as it does a large adsorbed molecule, far too high. The methods' agreement is therefore also counted without it. A value “on a cluster” is a hybrid's on the slab, corrected to the named method on a cluster that is cut from it, and so isn't independent of that hybrid's."], "members": [{"member": "HF", "note": "Its own record lists a doubt.", "r²SCAN+rVV10": -0.64, "CCSD(T) on a cluster": -0.47, "HSE06-D3(BJ)": -0.5, "rev-vdW-DF2": -0.5, "RPBE": -0.12, "ωB97M-V on a cluster": -0.52}, {"member": "H₂O", "note": "Its own record lists a doubt.", "r²SCAN+rVV10": -0.87, "CCSD(T) on a cluster": -0.66, "HSE06-D3(BJ)": -0.72, "rev-vdW-DF2": -0.73, "RPBE": -0.24, "ωB97M-V on a cluster": -0.73}, {"member": "none", "note": "Its own record lists a doubt.", "r²SCAN+rVV10": -0.32, "CCSD(T) on a cluster": -0.24, "HSE06-D3(BJ)": -0.23, "rev-vdW-DF2": -0.23, "RPBE": 0.0, "ωB97M-V on a cluster": -0.26}], "agreement": {"margin": 0.03, "all methods but CCSD(T) on a cluster and RPBE and ωB97M-V on a cluster": {"on_each_member's_sign": {"agree": 3, "disagree": 0}, "on_each_pair's_order": {"agree": 3, "disagree": 0}}, "all methods": {"on_each_member's_sign": {"agree": 2, "disagree": 0, "too_close_to_tell": 1}, "on_each_pair's_order": {"agree": 3, "disagree": 0}}, "HSE06-D3(BJ) against r²SCAN+rVV10": {"on_each_member's_sign": {"agree": 3, "disagree": 0}, "on_each_pair's_order": {"agree": 3, "disagree": 0}, "mean_difference": 0.127, "mean_absolute_difference_as_percent_of_the_mean_size": 20.8, "mean_absolute_difference_in_changes_between_members_as_percent_of_their_mean_size": 10.9}, "rev-vdW-DF2 against r²SCAN+rVV10": {"on_each_member's_sign": {"agree": 3, "disagree": 0}, "on_each_pair's_order": {"agree": 3, "disagree": 0}, "mean_difference": 0.123, "mean_absolute_difference_as_percent_of_the_mean_size": 20.2, "mean_absolute_difference_in_changes_between_members_as_percent_of_their_mean_size": 9.1}, "CCSD(T) on a cluster against r²SCAN+rVV10": {"on_each_member's_sign": {"agree": 3, "disagree": 0}, "on_each_pair's_order": {"agree": 3, "disagree": 0}, "mean_difference": 0.153, "mean_absolute_difference_as_percent_of_the_mean_size": 25.1, "mean_absolute_difference_in_changes_between_members_as_percent_of_their_mean_size": 23.6}, "RPBE against r²SCAN+rVV10": {"on_each_member's_sign": {"agree": 2, "disagree": 0, "too_close_to_tell": 1}, "on_each_pair's_order": {"agree": 3, "disagree": 0}, "mean_difference": 0.49, "mean_absolute_difference_as_percent_of_the_mean_size": 80.3, "mean_absolute_difference_in_changes_between_members_as_percent_of_their_mean_size": 56.4}, "ωB97M-V on a cluster against r²SCAN+rVV10": {"on_each_member's_sign": {"agree": 3, "disagree": 0}, "on_each_pair's_order": {"agree": 3, "disagree": 0}, "mean_difference": 0.107, "mean_absolute_difference_as_percent_of_the_mean_size": 17.5, "mean_absolute_difference_in_changes_between_members_as_percent_of_their_mean_size": 14.5}}}, {"quantity": "the reaction energy, in eV", "methods_and_checks": ["Plane-wave PAW DFT on slabs in VASP 6.6.1, with no zero-point terms. A learned potential proposed the structures, r²SCAN+rVV10 converged them, and any other method is a single point on those. Where 17 saddles from the same search were set against experiments, mostly for small molecules on silicon and metals, r²SCAN+rVV10's energy from the gas was off by 0.38 eV on average (70% of their mean size), and too low in 16. Against seven measured activation energies of eliminations from silanes, halodisilanes and germanes in the gas, r²SCAN+rVV10 with zero-point terms was off by 0.18 eV on average (8%), and missed our mark on the changes between like reactions (0.28 eV off, or about 100% of their mean size). On those molecules ωB97M-V (7%) and CCSD(T) (5%) met our marks. The highest step of one atom's removal didn't predict the measured activation energies of eight whole etches of Si and SiO₂, and missed our mark. Three of those, all by halogens or their atoms, had a stage for which no path to a stable product was found, and the other five were off by 0.8 eV on average (about 80%). These checks, and any counts of repeated searches, are from calculations in our DFT code, another code. The quickest 26 of 28 steps that were searched afresh in both codes had the same sort of outcome, though in one a search found only a part of the path. Their r²SCAN+rVV10 barriers and other energies differed by a mean 0.018 eV (under 2%), and by at most 0.05 eV but for two reaction energies (0.13 and 0.28 eV), whose searches probably found different products. The other 2 weren't compared. RPBE has no dispersion term, so can put a state that dispersion binds, as it does a large adsorbed molecule, far too high. The methods' agreement is therefore also counted without it. A value “on a cluster” is a hybrid's on the slab, corrected to the named method on a cluster that is cut from it, and so isn't independent of that hybrid's. A relay comes back unchanged, so it can't change this energy. Any differences here only show which forms of the surface and the product each case's search found."], "members": [{"member": "HF", "note": "Its own record lists a doubt. It's to the lowest product found, which is at another bond or site than the path. The path's own is -0.11 eV in r²SCAN+rVV10.", "r²SCAN+rVV10": -0.44, "HSE06-D3(BJ)": -0.28, "rev-vdW-DF2": -0.32, "RPBE": -0.08}, {"member": "H₂O", "note": "Its own record lists a doubt. It's to the lowest product found, which is at another bond or site than the path. The path's own is -0.06 eV in r²SCAN+rVV10.", "r²SCAN+rVV10": -0.44, "HSE06-D3(BJ)": -0.28, "rev-vdW-DF2": -0.32, "RPBE": -0.09}, {"member": "NH₃", "note": "Its own record lists a doubt. It's to the lowest product found, which is at another bond or site than the path. The path's own is -0.11 eV in r²SCAN+rVV10.", "r²SCAN+rVV10": -0.44, "HSE06-D3(BJ)": -0.28, "rev-vdW-DF2": -0.32, "RPBE": -0.08}, {"member": "none", "note": "Its own record lists a doubt. It's to the lowest product found, which is at another bond or site than the path. The path's own is -0.11 eV in r²SCAN+rVV10.", "r²SCAN+rVV10": -0.44, "HSE06-D3(BJ)": -0.28, "rev-vdW-DF2": -0.32, "RPBE": -0.09}], "agreement": {"margin": 0.03, "all methods but RPBE": {"on_each_member's_sign": {"agree": 4, "disagree": 0}, "on_each_pair's_order": {"agree": 0, "disagree": 0, "too_close_to_tell": 6}}, "all methods": {"on_each_member's_sign": {"agree": 4, "disagree": 0}, "on_each_pair's_order": {"agree": 0, "disagree": 0, "too_close_to_tell": 6}}, "HSE06-D3(BJ) against r²SCAN+rVV10": {"on_each_member's_sign": {"agree": 4, "disagree": 0}, "on_each_pair's_order": {"agree": 0, "disagree": 0, "too_close_to_tell": 6}, "mean_difference": 0.16, "mean_absolute_difference_as_percent_of_the_mean_size": 36.4, "mean_absolute_difference_in_changes_between_members_as_percent_of_their_mean_size": null}, "rev-vdW-DF2 against r²SCAN+rVV10": {"on_each_member's_sign": {"agree": 4, "disagree": 0}, "on_each_pair's_order": {"agree": 0, "disagree": 0, "too_close_to_tell": 6}, "mean_difference": 0.12, "mean_absolute_difference_as_percent_of_the_mean_size": 27.3, "mean_absolute_difference_in_changes_between_members_as_percent_of_their_mean_size": null}, "RPBE against r²SCAN+rVV10": {"on_each_member's_sign": {"agree": 4, "disagree": 0}, "on_each_pair's_order": {"agree": 0, "disagree": 0, "too_close_to_tell": 6}, "mean_difference": 0.355, "mean_absolute_difference_as_percent_of_the_mean_size": 80.7, "mean_absolute_difference_in_changes_between_members_as_percent_of_their_mean_size": null}}}]}